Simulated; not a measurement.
{"formula": "K2Se", "space_group": "Fm-3m", "property": "relaxed structure and ground state", "method": {"name": "SCAN", "program": "VASP 6.6.1", "in_general": "The crystal is relaxed with density functional theory in VASP, a plane-wave PAW code, using SCAN, a meta-GGA functional, with spin. DFT starts from a learned potential's guess (PET-MAD or PET-OMat) where that lies near the starting structure, and from the starting structure too where the guess goes far. A few collinear magnetic orders are tried wherever a moment survives, and the relaxation keeps the starting symmetry unless such an order lowers it. All this is at 0 K, for perfectly ordered crystals, without zero-point energy, spin–orbit coupling, a Hubbard U or long-range dispersion forces. VASP gives the energies, forces and stresses, and our own optimiser moves the atoms and the cell, with the stress corrected for the finite cutoff."}, "values": {"volume_Å3_per_atom": 37.26, "density_g_per_cm3": 2.34, "formation_energy_eV_per_atom": -1.284, "band_gap_eV": 2.53, "least_direct_gap_eV": 2.66, "magnetic_order": "none"}, "structure": {"cell": {"a": 7.646}, "sites": [["K", "8c", 0.25, 0.25, 0.25], ["Se", "4a", 0, 0, 0]], "relaxed_in": "SCAN", "starting_structure": "a measured one from the Crystallography Open Database", "before_relaxation": {"space_group": "Fm-3m", "cell": {"a": 7.676}, "sites": [["K", "8c", 0.25, 0.25, 0.25], ["Se", "4a", 0, 0, 0]]}}, "measured": ["Measured at an unlisted temperature: a = 7.676 Å (Zintl et al., Zeitschrift für Elektrochemie und angewandte physikalische Chemie 40, 588, 1934; COD 1011376). Cells that old were often given in kX units, and so may be 0.2% too short. The relaxed volume is 1.2% smaller."], "notes_on_the_results": {"notes": ["Relaxed K₂Se: space group Fm-3m, 3 atoms in the primitive cell, 37.26 Å³ per atom, 2.34 g/cm³", "Neighbours: K has 4 Se at 3.31 Å [KSe₄ tetrahedron]. Se has 8 K at 3.31 Å [SeK₈ cube]. The shortest K–K distance is 3.82 Å.", "Formation energy: −1.284 eV per atom, from bcc K (space group Im-3m) and trigonal Se (space group P3_121).", "Magnetism: no moments survive from a start with parallel spins.", "Band gap (SCAN): 2.53 eV, indirect, from X to Γ. The least direct gap is 2.66 eV, at Γ."]}, "run_times": {"this_calculation": ["VASP, SCAN single point (3 atoms, 4×4×4 k-mesh, spin-polarised, light settings): 37 s on 4 vCPUs (Intel Xeon).", "The learned potential PET-OMat, finite-difference Hessian to precondition DFT's relaxation, 2 runs (3 atoms): 10 to 14 s each on 4 vCPUs (AMD EPYC).", "VASP, SCAN relaxation, 2 runs (3 atoms, 3 steps): 63 s (4×4×4 k-mesh) and 75 s (6×6×6 k-mesh) on 4 vCPUs (Intel Xeon).", "VASP, SCAN single point with band energies (3 atoms, 5×5×5 k-mesh, bands at 41 k-points): 77 s on 4 vCPUs (Intel Xeon).", "Together these used 18 vCPU-minutes."]}}